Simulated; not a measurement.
{"what": "The least recoil energy that knocks Ge off a surface, as in sputtering and in the ion step of plasma atomic layer etching", "surface": "Si₀.₅Ge₀.₅(100)-(2×1), with one H on each dimer atom, then modified (added HF: 6 in the cell, or 4.9 per nm²)", "kick": "It's given to the Ge atom, and not to the ligands that hang on it, along the outward normal.", "series": "Other records change the material, its ending, the modifier, its coverage, the kicked atoms or the angle.", "method": "Born–Oppenheimer molecular dynamics in plane-wave PAW DFT, with r²SCAN in VASP, a cutoff of 400 eV and no dipole correction. It has a shifted 2×2 mesh, Gaussian smearing of 0.08 eV, whose free energy it follows, and the PAW files F, Ge, H and Si.", "search": "The kicked atoms are given one common velocity, and the rest start still, at 0 K. Velocity Verlet moves them on VASP's forces, with no thermostat and a time step that keeps each move under about 0.1 Å. As bonds stretch, the electrons are solved again from spin-polarised starts, and a lower state is taken. A trial near the threshold then goes back to about where that state became the lower. The energy that it still gains is added to the outward motion of the kicked atoms and their ligands. A trial ends once the leading atom has turned back, or has come clear, with whatever it carries, by 2.5 Å more than the covalent radii's sum and at least 4 Å, or by 0.8 Å less once it's over the whole slab and pulled by under 0.2 eV/Å. One that does neither in 1.6 ps or 700 steps, or that nears the slab's next image, counts as not leaving. One that is clear counts as leaving if it has energy to spare. That is its kinetic energy along the normal, less the binding that remains and the numerical drift of the total energy, of which a hot molecule, or one with atoms that weren't kicked, is charged only its rise's share. The binding comes from the slab and the fragment calculated apart, each neutral and as it stands. Kicks are tried until one that takes it off and one that doesn't lie within 6%. That assumes that a stronger kick never does less, which can fail where the atom runs into others or can take them with it. Where that seemed likely, a weaker kick was tried too.", "limits": "This is one site and one direction, and counts only the first flight. What leaves is taken to be neutral, and the electrons stay in their lowest state that was found. Their total spin is free to change, which a real flight may be too quick for, and would then cost more. There are no vibrations, which would spread the threshold, and no spin–orbit coupling, which would lower it for a heavy open-shell atom. It isn't the ion energy at which sputtering begins, since an ion passes on only part of its energy, and that has to be turned outwards.", "check_against_measurements": "Three thresholds in r²SCAN were checked against electron-beam damage. A threshold's largest part is the energy to free an atom, which was checked by 24 elements' cohesive energies, without zero-point or spin–orbit terms. In r²SCAN those are a mean of 0.36 eV (6%) off, and the differences between elements 0.51 eV (25%), of which 94% have the right sign. The three thresholds meet the marks that were set beforehand, and those differences miss theirs, of 20%. Neither check has a surface of this sort, so it's unchecked.", "slab": "F₆Ge₂₈H₃₀Si₂₈, over 122 Å². The slab was cut from the bulk crystal, with 7 atomic layers and an H-capped back. The lowest 2 layers and their H are held. Of the surface before its modification: The alloy is one random arrangement, with each layer half Ge and every dimer Si–Ge, whereas Ge gathers at a real face. The modified layer is the lowest, in r²SCAN+rVV10 in our DFT code, of those that learned potentials proposed after 8,206 trial structures. A plasma leaves a layer that is less ordered, and often thicker. Its lattice is r²SCAN+rVV10's, from our DFT code. Its free atoms were relaxed in r²SCAN in VASP, to a largest force of 0.04 eV/Å.", "threshold_in_r²SCAN": {"eV": 4.21, "between_eV": [4.145, 4.28], "found": "as the middle of those two kicks, to within 1.6%", "the_Ge_leaves_just_above_it_as": "GeH₂SiF₃"}, "the_kicked_atoms": {"about": "In r²SCAN, before the kick. Bonds are judged by distance, up to 1.25 times the covalent radii's sum, but none is counted between a compound's cations, and only one for an H on a non-metal. Bader's charges scatter by about 0.1 e between like atoms, and divide a bond between the host's own atoms unreliably.", "kicked_mass_Da": 72.6, "depth_of_the_Ge_under_the_highest_atom_Å": 1.66, "bonds_to_the_rest_Å": {"Ge–Si": [2.35, 2.38], "Ge–H": [1.53, 1.53]}, "in_the_way": "Going straight, a kicked Ge would pass 1.34 Å from H 67. They're 1.53 Å apart at rest, and their covalent radii sum to 1.51. That atom is carried off too.", "Bader_charges_e": {"the_kicked_Ge": 0.42, "mean_of_the_atoms_that_hold_it": {"H": -0.26, "Si": 1.34}}, "the_slab's_gap_on_these_k_points_eV": 1.93}, "frozen_removal_energy": {"about": "The energy to take the kicked atoms far away with every atom frozen, theirs and the slab's, as single points on the r²SCAN structure. The slab and the free atoms are each neutral, and each the lowest that a few starting spins led to. The other methods start from r²SCAN's electronic states, and only rVV10 has long-range dispersion. Nothing relaxes, so it's more than a desorption energy.", "eV": {"r²SCAN": 10.68, "r²SCAN+rVV10": 10.78, "PBEsol": 10.94, "RPBE": 9.97, "HSE06": 10.77}, "the_methods": "agree that it costs energy", "spread_eV": 0.97, "spread_%_of_r²SCAN's": 9.1, "moments_in_r²SCAN_μB": {"free Ge": 2, "the slab that is left": 2.0}}, "trials_in_r²SCAN": [{"kick_eV": 3.523, "outcome": "the Ge turned back", "after_fs": 196, "steps_calculated": 131, "highest_rise_of_its_centre_with_any_ligands_still_near_it_Å": 1.07, "drift_of_the_total_energy_%_of_the_kick": 2.2}, {"kick_eV": 4.015, "outcome": "the Ge turned back", "after_fs": 463, "steps_calculated": 309, "highest_rise_of_its_centre_with_any_ligands_still_near_it_Å": 1.57, "gained_by_changes_of_spin_state_eV": 0.03, "drift_of_the_total_energy_%_of_the_kick": 3.7}, {"kick_eV": 4.145, "outcome": "GeH₂SiF₃ hadn't come clear when the time ran out, though any bonds to the slab were stretched far or broken", "after_fs": 1051, "steps_calculated": 701, "highest_rise_of_its_centre_with_any_ligands_still_near_it_Å": 3.06, "gained_by_changes_of_spin_state_eV": 0.03, "drift_of_the_total_energy_%_of_the_kick": 7.4}, {"kick_eV": 4.28, "outcome": "GeH₂SiF₃ leaves", "after_fs": 834, "steps_calculated": 556, "highest_rise_of_its_centre_with_any_ligands_still_near_it_Å": 3.82, "kinetic_energy_along_the_normal_eV": 0.06, "binding_that_remains_eV": 0.04, "spare_eV": 0.0, "gained_by_changes_of_spin_state_eV": 0.03, "drift_of_the_total_energy_%_of_the_kick": 5.8}, {"kick_eV": 4.562, "outcome": "GeH₂SiF₃ leaves", "after_fs": 418, "steps_calculated": 279, "highest_rise_of_its_centre_with_any_ligands_still_near_it_Å": 3.15, "kinetic_energy_along_the_normal_eV": 0.27, "binding_that_remains_eV": 0.02, "spare_eV": 0.23, "gained_by_changes_of_spin_state_eV": 0.03, "drift_of_the_total_energy_%_of_the_kick": 3.0}, {"kick_eV": 5.183, "outcome": "GeH₂SiF₃ leaves", "after_fs": 325, "steps_calculated": 217, "highest_rise_of_its_centre_with_any_ligands_still_near_it_Å": 3.37, "kinetic_energy_along_the_normal_eV": 0.65, "binding_that_remains_eV": 0.02, "spare_eV": 0.61, "gained_by_changes_of_spin_state_eV": 0.03, "drift_of_the_total_energy_%_of_the_kick": 3.0}, {"kick_eV": 6.692, "outcome": "GeH₂SiF₃ leaves", "after_fs": 244, "steps_calculated": 169, "highest_rise_of_its_centre_with_any_ligands_still_near_it_Å": 3.66, "kinetic_energy_along_the_normal_eV": 1.67, "binding_that_remains_eV": 0.02, "spare_eV": 1.61, "gained_by_changes_of_spin_state_eV": 0.03, "drift_of_the_total_energy_%_of_the_kick": 2.6}, {"kick_eV": 9.15, "outcome": "GeH₂SiF₃ leaves", "after_fs": 182, "steps_calculated": 131, "highest_rise_of_its_centre_with_any_ligands_still_near_it_Å": 3.48, "kinetic_energy_along_the_normal_eV": 2.83, "binding_that_remains_eV": 0.03, "spare_eV": 2.75, "gained_by_changes_of_spin_state_eV": 0.04, "drift_of_the_total_energy_%_of_the_kick": 1.9}, {"kick_eV": 15.25, "outcome": "GeH₂ leaves", "after_fs": 88, "steps_calculated": 67, "highest_rise_of_its_centre_with_any_ligands_still_near_it_Å": 4.58, "kinetic_energy_along_the_normal_eV": 8.06, "binding_that_remains_eV": 0.1, "spare_eV": 7.91, "gained_by_changes_of_spin_state_eV": 0.04, "drift_of_the_total_energy_%_of_the_kick": 0.3}], "the_slowest_flight_that_left": {"about": "In r²SCAN, after the kick of 4.28 eV. The rise, the kinetic energy and the pull are along the normal, for the centre of mass of the kicked atoms with any ligands that hung on them, less any that have broken away. Their moment is that within the PAW spheres, which hold only part of it.", "columns": ["fs", "rise_Å", "kinetic_energy_eV", "the_cell's_potential_energy_eV", "pull_back_eV_per_Å", "moment_μB"], "rows": [[35.8, 0.5, 1.26, 1.77, 1.6, 0.0], [85.3, 1.0, 0.52, 2.73, 1.39, 0.0], [169.3, 1.5, 0.2, 3.44, 0.21, 0.39], [281.8, 2.0, 0.14, 3.67, 0.12, 0.52], [413.8, 2.5, 0.11, 3.64, 0.03, 0.43], [560.8, 3.0, 0.09, 3.32, 0.08, 0.47], [721.3, 3.5, 0.07, 3.55, -0.03, 0.44]], "hardest_pull_eV_per_Å": 1.66, "at_a_rise_of_Å": 0.39, "as_GeH₂SiF₃_comes_clear": {"angle_from_the_normal_deg": 32, "kinetic_energy_of_its_sideways_motion_eV": 0.02, "kinetic_energy_of_its_rotation_and_vibration_eV": 0.63, "kinetic_energy_of_the_slab_eV": 0.39, "largest_move_of_an_atom_of_the_slab_Å": 0.64}}, "least_energy_of_a_particle_that_could_give_the_kick": {"about": "By the kinematics of one elastic head-on collision, from the r²SCAN threshold. They hold only for one direct hit from behind the atom, as by an electron that has crossed a thin foil, and aren't thresholds for a plasma's ions.", "an_ion_eV": {"He": 21.3, "Ne": 6.19, "Ar": 4.6, "Kr": 4.23, "Xe": 4.59}, "an_electron_keV": 124.0}, "tests_of_the_method": {"The frozen removal energy in r²SCAN on a Γ-centred 3×3 mesh": {"eV": 10.68, "difference_eV": 0.0, "difference_%": 0.0}}, "structure": {"about": "In Å, with atoms counted from 0.", "cell": [[11.067, 0.0, 0.0], [0.0, 11.067, 0.0], [0.0, 0.0, 27.0]], "symbols": ["Si", "Si", "Ge", "Si", "Ge", "Si", "Ge", "Ge", "Ge", "Si", "Ge", "Si", "Si", "Si", "Ge", "Ge", "H", "H", "H", "H", "H", "H", "H", "H", "H", "H", "H", "H", "H", "H", "H", "H", "Si", "Ge", "Ge", "Si", "Ge", "Si", "Si", "Ge", "Si", "Ge", "Si", "Ge", "Si", "Ge", "Ge", "Si", "Ge", "Si", "Si", "Ge", "Si", "Ge", "Ge", "Si", "Si", "Si", "Ge", "Ge", "Ge", "Si", "Si", "Si", "Ge", "Ge", "F", "H", "H", "H", "H", "H", "H", "H", "F", "Si", "Ge", "Si", "Ge", "Si", "H", "H", "H", "H", "F", "H", "F", "F", "F", "Ge", "H", "H"], "positions": [[8.3, 5.533, 2.959], [0.0, 8.3, 2.959], [8.3, 0.0, 2.959], [0.0, 2.767, 2.959], [2.767, 5.533, 2.959], [5.533, 8.3, 2.959], [2.767, 0.0, 2.959], [5.533, 2.767, 2.959], [9.683, 4.15, 4.343], [1.383, 6.917, 4.343], [9.683, 9.683, 4.343], [1.383, 1.383, 4.343], [4.15, 4.15, 4.343], [6.917, 6.917, 4.343], [4.15, 9.683, 4.343], [6.917, 1.383, 4.343], [7.483, 4.721, 2.046], [9.133, 6.326, 2.044], [0.831, 9.102, 2.049], [10.237, 7.505, 2.044], [7.467, 10.225, 2.018], [9.121, 0.841, 2.006], [10.257, 1.954, 2.036], [0.807, 3.582, 2.037], [3.584, 6.371, 2.0], [1.93, 4.685, 2.029], [6.342, 9.119, 2.042], [4.724, 7.488, 2.036], [1.928, 10.234, 2.017], [3.598, 0.842, 2.015], [6.372, 3.599, 2.017], [4.704, 1.916, 2.021], [0.025, 5.561, 5.712], [2.704, 8.313, 5.754], [11.111, 0.018, 5.772], [2.748, 2.788, 5.688], [5.557, 5.492, 5.728], [8.292, 8.259, 5.69], [5.526, 11.065, 5.709], [8.294, 2.786, 5.783], [1.369, 4.166, 7.043], [4.115, 6.878, 7.105], [1.406, 9.712, 7.215], [4.137, 1.379, 7.086], [6.926, 4.161, 7.195], [9.672, 6.912, 7.143], [6.889, 9.627, 7.049], [9.721, 1.422, 7.096], [2.707, 5.505, 8.534], [5.524, 8.211, 8.447], [2.919, 10.975, 8.529], [5.529, 2.751, 8.56], [8.272, 5.532, 8.56], [11.033, 8.373, 8.61], [8.318, 11.074, 8.379], [-0.026, 2.858, 8.384], [6.862, 6.909, 9.844], [4.299, 9.6, 9.85], [6.936, 1.274, 9.923], [9.628, 4.053, 9.879], [1.425, 6.996, 9.981], [3.919, 1.557, 13.635], [5.657, 5.473, 11.26], [6.05, -0.585, 11.128], [8.718, 2.244, 11.226], [5.586, -0.09, 13.412], [3.265, 1.628, 15.076], [5.111, -1.338, 14.167], [8.271, 2.751, 12.611], [6.642, 4.545, 11.871], [3.414, 7.843, 12.496], [10.478, 4.886, 10.851], [0.858, 2.052, 9.262], [6.845, 0.459, 14.094], [4.496, 3.009, 13.332], [9.613, 9.824, 9.917], [7.807, 8.754, 11.07], [8.549, 8.027, 13.19], [2.755, 8.521, 11.286], [-0.77, 11.481, 11.458], [0.604, 6.176, 10.988], [0.617, 11.955, 11.269], [2.153, 11.772, 9.518], [-0.899, 10.938, 12.838], [2.718, 1.32, 12.621], [1.796, 9.6, 11.828], [8.396, 9.099, 14.351], [10.085, 7.621, 13.147], [7.775, 6.729, 13.682], [4.141, 4.164, 9.961], [3.246, 3.267, 10.84], [4.974, 6.221, 12.343]], "held_atoms": [0, 1, 2, 3, 4, 5, 6, 7, 8, 9, 10, 11, 12, 13, 14, 15, 16, 17, 18, 19, 20, 21, 22, 23, 24, 25, 26, 27, 28, 29, 30, 31], "kicked_atoms": [65], "direction_of_the_kick": [0, 0, 1], "moves_of_over_0.2_Å_by_the_end_of_the_trial_at_4.28_eV": {"Si 61": [0.89, -1.4, 2.99], "Ge 65": [0.07, -0.03, 5.25], "F 66": [1.15, -0.01, 1.1], "H 67": [-0.43, 1.61, 5.57], "H 73": [0.24, -0.21, 4.88], "F 74": [1.0, -3.55, 2.06], "Si 77": [-0.18, 0.25, 0.19], "F 84": [0.78, -2.04, 3.89], "F 86": [-0.03, 0.42, 0.03], "F 87": [-0.24, 0.06, 0.2], "F 88": [-0.32, 0.43, 0.36]}}, "run_times": ["r²SCAN relaxation in VASP (92 atoms): 892 s on 32 vCPUs (AMD EPYC).", "single point in VASP (r²SCAN), 10 runs (85 to 92 atoms): 89 to 981 s each on 32 vCPUs (AMD EPYC, Intel Xeon).", "single points of a free atom or molecule in VASP, in several spin states (r²SCAN), 7 runs (1 to 7 atoms): 32 to 135 s each on 16 vCPUs (AMD EPYC, Intel Xeon).", "a leg of a r²SCAN trajectory in VASP, 40 runs (92 atoms): 670 to 5,321 s each on 32 vCPUs (AMD EPYC, Intel Xeon).", "single points in VASP (r²SCAN, r²SCAN+rVV10, PBEsol, RPBE), 2 runs (91 to 92 atoms): 174 to 384 s each on 32 vCPUs (AMD EPYC, Intel Xeon).", "single points of a free atom or molecule in VASP, in several spin states (r²SCAN, r²SCAN+rVV10, PBEsol, RPBE) (1 atoms): 58 s on 16 vCPUs (Intel Xeon).", "r²SCAN single point in VASP, with Bader's charges by critic2 (92 atoms): 140 s on 32 vCPUs (AMD EPYC).", "single points in VASP (r²SCAN, HSE06), 2 runs (91 to 92 atoms): 974 to 1,819 s each on 32 vCPUs (AMD EPYC).", "single points of a free atom or molecule in VASP, in several spin states (r²SCAN, HSE06) (1 atoms): 72 s on 16 vCPUs (AMD EPYC)."]}